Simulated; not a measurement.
{"material": "amorphous SiO₂/largely crystalline HfO₂ with an oxide layer of 50% Dy and 50% Y", "family": "dipole layers between amorphous silica and largely crystalline hafnia", "design": {"dopant": "Dy", "codopant": "Y", "share": 50}, "added_cations_1e14_per_cm2": {"Dy": 3.63, "Y": 3.63}, "method": "Learned potentials made this structure. NEP89 quenched the two films, and PET-MAD relaxed them, and then, with every mass set to 25 u, melted the middle of the stack at 5000 K, held it at 3200 K for 4.5 ps, cooled it to 1400 K in 9 ps and then to 100 K, and relaxed it. r²SCAN in our DFT code at 500 eV (PAW, Γ point, dipole correction) then relaxed it for up to 12 steps, towards 0.12 eV/Å. Atoms tagged 0 stayed where the potentials put them, and those tagged 2 moved as one body. The undoped stacks' and crystalline oxides' values were calculated beforehand in our DFT code, with the same PAW files. A threshold shift is the vacuum step of a blank, which is the same stack with a layer of HfO₂, less this stack's. The learned potential is poor for open 4f shells, so it melted Y in place of Dy, and only the DFT relaxation tells the two apart. There Dy is trivalent, with its 4f electrons held in the core, so their levels are left out of the gap.", "check_against_measurements": "This method missed its check: for six elements, differences between mean shifts were 0.32 V off, where 0.25 was allowed and predicting no change gives 0.44. That supports a large change's direction, and not its size. The other quantities are unchecked. Measured with Dy alone, in other stacks: about −0.25 V from a 1 nm cap, of which an unknown share reached the interface (Van Elshocht et al., Journal of Vacuum Science and Technology B 27, 209, 2009). Measured with Y alone, in other stacks: −0.14 V for 0.1 nm of its oxide, and −0.22 V for 0.7 nm (Zheng et al., IEEE Transactions on Electron Devices, 2022).", "limits": "There is no silicon channel, gate metal or fixed charge, and the layer was put at the interface by hand. The potentials have no explicit long-range electrostatics. PET-MAD's energies favour large dipoles more than r²SCAN's do, so it probably exaggerates differences between layers. The slab's free faces can set its gap. The melt's height is fixed by an assumed volume for each oxide, which the added thickness mostly repeats.", "note": "This is one small glass. Its step scatters from glass to glass by 0.6 to 1.2 V, depending on the layer, so only the mean of many is a prediction. A state's shares are as our DFT code divides it among the atoms, and another division would give other shares.", "caution": "Some of these results are doubtful; see the notes after them.", "zero_of_the_shifts": "The blank only adds HfO₂ to HfO₂, which should shift nothing, yet its vacuum step lies 0.26 ± 0.05 V from that of the stack with no layer, for an unknown cause. So the zero of these shifts is unsure by about that much, and those from the blank were mostly more negative than the measured ones.", "threshold_shift_of_all_cells_V": {"mean": -0.301, "standard_error": 0.07, "cells": 128, "mean_from_the_stack_with_no_layer": -0.036}, "r2SCAN": {"vacuum_step_hafnia_less_silica_eV": -1.206, "slab_gap_eV": 4.086, "highest_filled_state_shares": {"Si": 0.0, "O": 0.94, "Hf": 0.03, "Dy": 0.02, "Y": 0.01}, "lowest_empty_state_shares": {"Si": 0.0, "O": 0.39, "Hf": 0.61, "Dy": 0.0, "Y": 0.0}, "threshold_shift_V": -0.061, "largest_force_left_eV_per_angstrom": 0.089, "dopants": {"Dy": {"effective_coordination_number": 5.26, "oxygen_bond_angstrom": 2.281, "share_of_its_oxygens_on_Si": 0.61, "share_of_its_oxygens_on_Hf": 0.48}, "Y": {"effective_coordination_number": 5.26, "oxygen_bond_angstrom": 2.255, "share_of_its_oxygens_on_Si": 0.56, "share_of_its_oxygens_on_Hf": 0.39}}, "Si_O_Si_bridges": 39, "oxygens_on_one_Si": 18, "O_O_bonds": 0}, "structure_from_the_learned_potentials": {"cell_angstrom": [10.5, 10.5, 29.0], "elements": "Si O Si O O O O O O Si O O Si O O O Si O O O Si O O O Si O O O O O Si O Si Si Si Si Si Si O O O O O Si Si O O O Si O O Si O Si Si O O Si O Si O O O O Si O O O O O Si O O O O Hf O O O O Hf O O Hf O Hf Hf O O O O O Hf O Hf O Hf O Hf Hf Hf O Hf O Hf O Hf O Hf O O Hf O O Hf O Hf O O O O O O Hf Hf Hf Hf O O O O Hf O O O O O O O O O Hf O O O Dy O Y Dy Dy O O O O O Y Y Y O O O O Dy O", "tags": "11010110011110111000000011111010111100011100100100101001100110111001000112222112122212121111211211121212221122211211221112111221122222221111221211111111111111111111", "positions_angstrom": [[8.522, 6.549, 14.057], [9.674, 1.862, 14.489], [9.562, 9.841, 6.394], [7.16, 8.802, 10.551], [8.583, 8.67, 5.786], [9.779, 4.434, 10.781], [5.682, 6.844, 9.959], [3.155, 3.699, 7.95], [9.185, 4.072, 5.69], [4.163, 6.751, 10.501], [3.209, 7.894, 9.894], [10.07, 9.614, 12.339], [7.11, 7.512, 9.582], [2.905, 9.26, 7.682], [2.452, 10.4, 10.198], [6.257, 2.903, 10.338], [3.299, 9.416, 9.28], [1.441, 1.63, 7.385], [7.373, 2.01, 5.869], [2.531, 6.176, 7.4], [7.741, 3.559, 6.321], [5.068, 5.57, 7.679], [2.299, 7.861, 5.459], [6.284, 1.317, 8.141], [5.797, 9.679, 10.816], [1.023, 2.906, 9.613], [8.256, 6.464, 10.059], [3.948, 6.486, 12.073], [2.589, 6.975, 18.246], [8.574, 0.166, 7.411], [7.061, 8.871, 14.975], [7.752, 3.458, 7.976], [9.154, 5.843, 11.242], [7.22, 2.406, 9.107], [5.875, 2.004, 11.695], [0.602, 2.646, 14.56], [7.122, 0.737, 6.884], [2.515, 6.272, 5.782], [0.587, 4.054, 7.405], [6.58, 0.568, 11.206], [4.863, 9.213, 12.03], [3.507, 5.396, 9.833], [2.121, 0.061, 5.481], [1.067, 1.28, 5.816], [9.533, 5.615, 16.773], [4.037, 5.784, 5.305], [10.129, 0.573, 5.482], [4.92, 9.764, 9.443], [3.575, 5.255, 8.234], [0.416, 9.106, 6.906], [6.786, 2.218, 13.034], [7.108, 8.424, 6.485], [8.629, 5.66, 15.425], [5.492, 5.781, 6.119], [1.964, 9.177, 6.356], [7.183, 7.485, 14.117], [7.792, 10.22, 14.366], [1.657, 3.068, 8.121], [7.347, 8.009, 8.045], [10.111, 2.853, 10.451], [9.833, 7.506, 13.967], [6.373, 9.893, 6.326], [10.427, 6.848, 11.573], [10.44, 2.038, 11.786], [0.125, 8.171, 12.663], [0.985, 2.749, 5.107], [1.237, 5.369, 5.234], [8.712, 2.119, 9.865], [6.233, 7.219, 5.853], [6.572, 4.59, 5.793], [0.334, 4.105, 5.804], [5.522, 9.282, 15.107], [9.084, 6.681, 17.965], [2.389, 8.202, 22.072], [0.626, 3.268, 23.887], [4.138, 7.088, 22.359], [5.884, 5.681, 21.873], [7.71, 4.282, 19.818], [7.849, 8.672, 16.376], [7.642, 0.461, 23.824], [5.664, 0.439, 19.84], [4.134, 3.272, 23.886], [0.633, 0.459, 23.83], [4.132, 1.837, 22.361], [0.564, 6.811, 20.118], [0.638, 7.085, 22.366], [9.372, 5.507, 19.793], [7.63, 3.271, 23.883], [5.694, 1.81, 18.439], [0.537, 6.114, 16.514], [0.695, 1.682, 20.174], [2.174, 4.338, 17.941], [9.381, 4.421, 23.461], [7.644, 1.34, 20.083], [5.862, 5.362, 19.615], [2.377, 0.424, 21.876], [9.596, 0.374, 19.791], [2.86, 9.563, 17.918], [7.469, 2.735, 18.248], [2.38, 4.42, 23.461], [0.697, 2.914, 18.358], [5.882, 2.952, 22.066], [2.461, 0.318, 19.695], [4.131, 5.712, 23.827], [0.628, 1.834, 22.359], [4.144, 8.52, 23.887], [7.494, 8.05, 18.331], [0.767, 9.678, 19.709], [5.883, 4.422, 23.455], [7.638, 8.521, 23.885], [5.889, 8.204, 22.064], [4.198, 8.184, 18.722], [4.109, 4.353, 19.57], [9.381, 5.681, 21.88], [2.355, 5.552, 19.672], [4.274, 1.643, 16.227], [9.391, 9.673, 23.456], [9.392, 8.202, 22.072], [4.044, 1.58, 20.314], [4.061, 9.559, 20.174], [0.5, 9.886, 16.483], [0.643, 8.517, 23.893], [9.403, 4.249, 17.675], [4.167, 3.15, 17.702], [2.104, 4.888, 15.842], [7.634, 1.837, 22.355], [5.891, 9.67, 23.456], [6.067, 4.168, 17.897], [5.783, 6.864, 18.208], [5.886, 0.428, 21.873], [7.629, 5.713, 23.833], [7.638, 7.088, 22.36], [4.135, 0.461, 23.829], [2.379, 2.949, 22.075], [9.387, 0.427, 21.869], [2.374, 5.676, 21.877], [9.504, 1.656, 18.164], [2.379, 1.737, 18.178], [7.396, 1.783, 16.441], [3.915, 4.234, 16.084], [0.632, 5.71, 23.838], [2.39, 9.67, 23.461], [6.02, 9.397, 18.574], [9.38, 2.955, 22.067], [2.765, 6.272, 14.558], [8.771, 0.875, 12.587], [0.951, 2.905, 16.179], [9.096, 0.332, 16.227], [0.774, 8.294, 17.992], [5.89, 1.214, 14.944], [1.719, 8.021, 12.818], [0.53, 4.303, 19.834], [1.005, 4.197, 14.066], [3.12, 10.014, 14.167], [7.691, 6.952, 20.153], [3.982, 8.15, 13.734], [2.428, 0.467, 15.985], [2.565, 0.556, 12.285], [1.755, 1.651, 14.067], [8.915, 9.438, 18.622], [4.148, 6.812, 20.26], [8.404, 5.673, 12.691], [1.932, 5.796, 12.652], [4.333, 1.86, 12.078]]}, "structure_after_r2SCAN": {"cell_angstrom": [10.5, 10.5, 29.0], "elements": "Si O Si O O O O O O Si O O Si O O O Si O O O Si O O O Si O O O O O Si O Si Si Si Si Si Si O O O O O Si Si O O O Si O O Si O Si Si O O Si O Si O O O O Si O O O O O Si O O O O Hf O O O O Hf O O Hf O Hf Hf O O O O O Hf O Hf O Hf O Hf Hf Hf O Hf O Hf O Hf O Hf O O Hf O O Hf O Hf O O O O O O Hf Hf Hf Hf O O O O Hf O O O O O O O O O Hf O O O Dy O Y Dy Dy O O O O O Y Y Y O O O O Dy O", "tags": "11010110011110111000000011111010111100011100100100101001100110111001000112222112122212121111211211121212221122211211221112111221122222221111221211111111111111111111", "positions_angstrom": [[8.373, 6.735, 13.792], [9.54, 2.039, 14.228], [9.562, 9.841, 6.394], [7.135, 8.858, 10.521], [8.583, 8.67, 5.786], [9.769, 4.491, 10.667], [5.63, 6.909, 9.92], [3.155, 3.699, 7.95], [9.185, 4.072, 5.69], [4.128, 6.823, 10.474], [3.15, 7.954, 9.893], [9.884, 9.733, 12.022], [7.063, 7.558, 9.563], [2.905, 9.26, 7.682], [2.431, 10.504, 10.092], [6.164, 3.03, 10.211], [3.278, 9.462, 9.256], [1.441, 1.63, 7.385], [7.373, 2.01, 5.869], [2.531, 6.176, 7.4], [7.741, 3.559, 6.321], [5.068, 5.57, 7.679], [2.299, 7.861, 5.459], [6.284, 1.317, 8.141], [5.773, 9.755, 10.74], [1.025, 2.928, 9.599], [8.185, 6.452, 9.909], [3.908, 6.596, 12.04], [2.433, 7.23, 17.882], [8.574, 0.166, 7.411], [6.922, 9.055, 14.673], [7.752, 3.458, 7.976], [9.107, 5.893, 11.083], [7.178, 2.428, 9.088], [5.789, 2.129, 11.554], [0.442, 2.872, 14.267], [7.122, 0.737, 6.884], [2.515, 6.272, 5.782], [0.587, 4.054, 7.405], [6.508, 0.694, 11.037], [4.851, 9.33, 11.958], [3.468, 5.453, 9.826], [2.121, 0.061, 5.481], [1.067, 1.28, 5.816], [9.355, 5.857, 16.484], [4.037, 5.784, 5.305], [10.129, 0.573, 5.482], [4.9, 9.775, 9.367], [3.575, 5.255, 8.234], [0.416, 9.106, 6.906], [6.727, 2.385, 12.846], [7.108, 8.424, 6.485], [8.427, 5.866, 15.163], [5.492, 5.781, 6.119], [1.964, 9.177, 6.356], [7.047, 7.686, 13.791], [7.62, 10.407, 14.059], [1.657, 3.068, 8.121], [7.347, 8.009, 8.045], [10.102, 2.912, 10.404], [9.695, 7.673, 13.696], [6.373, 9.893, 6.326], [10.341, 6.953, 11.352], [10.468, 2.105, 11.722], [-0.009, 8.326, 12.392], [0.985, 2.749, 5.107], [1.237, 5.369, 5.234], [8.655, 2.153, 9.919], [6.233, 7.219, 5.853], [6.572, 4.59, 5.793], [0.334, 4.105, 5.804], [5.39, 9.445, 14.922], [8.899, 6.932, 17.652], [2.206, 8.485, 21.712], [0.443, 3.552, 23.527], [3.955, 7.372, 21.998], [5.7, 5.965, 21.512], [7.533, 4.549, 19.482], [7.75, 8.863, 16.05], [7.459, 0.745, 23.463], [5.49, 0.721, 19.485], [3.951, 3.556, 23.525], [0.449, 0.743, 23.469], [3.948, 2.121, 22.0], [0.386, 7.101, 19.754], [0.455, 7.369, 22.005], [9.196, 5.765, 19.458], [7.446, 3.555, 23.522], [5.528, 2.104, 18.115], [0.352, 6.352, 16.228], [0.512, 1.962, 19.829], [2.014, 4.585, 17.632], [9.197, 4.704, 23.1], [7.47, 1.609, 19.733], [5.705, 5.637, 19.251], [2.193, 0.708, 21.515], [9.418, 0.646, 19.442], [2.666, 9.814, 17.598], [7.303, 3.001, 17.887], [2.196, 4.704, 23.1], [0.516, 3.18, 18.039], [5.698, 3.236, 21.705], [2.283, 0.581, 19.35], [3.947, 5.996, 23.466], [0.444, 2.118, 21.998], [3.961, 8.804, 23.526], [7.32, 8.313, 17.992], [0.588, 9.96, 19.373], [5.7, 4.706, 23.094], [7.454, 8.804, 23.524], [5.705, 8.488, 21.703], [4.034, 8.46, 18.376], [3.951, 4.646, 19.227], [9.198, 5.964, 21.519], [2.189, 5.829, 19.319], [4.118, 1.878, 15.945], [9.208, 9.957, 23.096], [9.208, 8.486, 21.711], [3.86, 1.861, 19.949], [3.888, 9.838, 19.825], [0.319, 10.13, 16.193], [0.459, 8.801, 23.532], [9.218, 4.491, 17.373], [4.002, 3.41, 17.366], [1.907, 5.117, 15.556], [7.45, 2.12, 21.994], [5.707, 9.954, 23.095], [5.91, 4.448, 17.533], [5.608, 7.137, 17.842], [5.702, 0.712, 21.512], [7.446, 5.997, 23.472], [7.454, 7.371, 21.999], [3.951, 0.745, 23.468], [2.196, 3.232, 21.715], [9.203, 0.711, 21.508], [2.191, 5.96, 21.516], [9.329, 1.916, 17.818], [2.189, 1.994, 17.835], [7.195, 1.988, 16.121], [3.723, 4.459, 15.74], [0.449, 5.993, 23.477], [2.206, 9.954, 23.1], [5.856, 9.67, 18.242], [9.197, 3.239, 21.706], [2.529, 6.542, 14.336], [8.653, 1.019, 12.34], [0.736, 3.205, 15.882], [8.929, 0.562, 15.923], [0.594, 8.54, 17.689], [5.693, 1.364, 14.641], [1.584, 8.233, 12.549], [0.357, 4.585, 19.505], [0.843, 4.414, 13.735], [2.972, 10.212, 13.965], [7.493, 7.217, 19.807], [3.828, 8.33, 13.612], [2.256, 0.706, 15.741], [2.403, 0.761, 12.129], [1.652, 1.901, 13.875], [8.729, 9.693, 18.313], [3.971, 7.1, 19.904], [8.307, 5.766, 12.492], [1.825, 6.012, 12.405], [4.272, 1.94, 11.986]]}, "notes_on_the_results": {"known_limit": "Where our DFT code holds a lanthanide's 4f shell in the core, it uses pslibrary's PAW files with an added f projector. That projector was set by agreement with VASP, so a repeat in VASP isn't wholly independent. "}, "run_times": ["melt and quench of 2 cells with the learned potential PET-MAD, 64 runs (164 atoms): 2,441 to 5,552 s each on 4 vCPUs (AMD EPYC, Intel Xeon).", "r²SCAN relaxation in our DFT code, 128 runs (164 atoms): 108 to 2,228 s each on 16 vCPUs (AMD EPYC, Intel Xeon).", "HSE06 single point in our DFT code, 4 runs (164 atoms): 458 to 1,429 s each on 16 vCPUs (AMD EPYC, Intel Xeon)."]}